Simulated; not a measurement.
{"formula": "BaLaBiNiO6", "space_group": "P1", "property": "surface energy and band edges", "of": {"face": "(1 0 0)", "terminations": ["half a plane of O, with Ba at 0.33 Å beneath it as cut", "half a plane of O, with Bi at 0.85 Å beneath it as cut"]}, "method": {"name": "r²SCAN+U (U = 2.4 eV on Ni) on a slab", "program": "dft"}, "notes": ["The cut leaves half of one plane on each side, and a face that ends in a whole plane can have very different values.", "The slab's two sides differ, so its energy and stress are their means, and any pair of numbers is in the order of the terminations.", "With a U, the d or f electrons at a face may have several states, and no other was sought.", "The slab is bare and stoichiometric. A learned potential (PET-OMat) chose its cut.", "The values leave out spin–orbit coupling.", "The remaining notes are on the crystal's structure and ground state.", "In our tests on oxides of divalent Mn or Ni, the gap in r²SCAN with a U was mostly too narrow, by up to 1.8 eV.", "r²SCAN+U can choose the wrong magnetic order, or give one to a crystal that really has none."], "caution": "Some of these results are doubtful; see the notes after them.", "values": {"mean_surface_energy_J_per_m2": null, "ionisation_energy_eV": null, "electron_affinity_eV": null}, "structure": {"cell": {"a": 5.783, "b": 5.785, "c": 5.802, "alpha": 119.53, "beta": 119.63, "gamma": 90.36}, "sites": [["Ba", "1a", 0, 0, 0], ["La", "1a", 0.4877, 0.5181, 0.0034], ["Bi", "1a", 0.7516, 0.2515, 0.5027], ["Ni", "1a", 0.2499, 0.7521, 0.5026], ["O", "1a", 0.0493, 0.4485, 0.4939], ["O", "1a", 0.0517, 0.5197, 0.0062], ["O", "1a", 0.4772, 0.9534, 0.9995], ["O", "1a", 0.4914, 0.0972, 0.5899], ["O", "1a", 0.5337, 0.5333, 0.4648], ["O", "1a", 0.9302, 0.9258, 0.462]], "relaxed_in": "r²SCAN+U (U = 2.4 eV on Ni)", "starting_structure": "a calculated one from the Alexandria database", "slab": {"atoms": 100, "thickness_A": 23.7, "surface_cell": {"a": 5.78, "b": 10.1, "gamma": 89.6}}}, "ground_state": {"method": "r²SCAN+U", "program": "dft", "energy_above_hull_meV_per_atom": 33, "magnetic_order": "antiferromagnetic"}, "notes_on_the_results": {"notes": ["As cut, the slab has an electric field inside, from a polar cut or from charge that passes between its sides, and it wasn't relaxed. Another termination of this face needn't have one. Such a field tilts a slab's levels, and makes its energy depend on its thickness. So its figures are unreliable, and none is given as a value.", "The cut breaks 13.7 Ba–O (2.74 to 3.12 Å), 8.6 Bi–O (2.09 to 2.12 Å), 5.1 La–O (2.49 to 3.25 Å) and 1.7 Ni–O (2.08 Å) bonds per nm², besides 5.1 La–O (3.29 to 3.35 Å) contacts, for the two new faces together.", "The remaining notes are on the crystal's structure and ground state.", "The crystal's relaxation began in space group Cm with 10 atoms in the primitive cell, and didn't keep that symmetry."], "on_the_method": {"known_error": "None applies, since it gives no value."}}, "run_times": {"this_property": ["The learned potential PET-OMat, first guess at the structure, which DFT may not use (20 atoms): 8 s on 4 vCPUs (AMD EPYC).", "The learned potential PET-OMat, screening and relaxations of candidate slabs, 6 runs (at most 96 atoms): from 53 s (1 face) to 4.3 min (12 faces) on 16 vCPUs (AMD EPYC), summing to 11 min.", "r²SCAN+U single point, 29 runs (spin-polarised): from 11 s (20 atoms, 48 k-points) to 16 min (100 atoms, 49 k-points, cell with vacuum) on 16 vCPUs, summing to 1.9 h.", "r²SCAN+U single point, 9 runs (spin-polarised, cell with vacuum): from 7.0 min (120 atoms, 50 k-points) to 31 min (100 atoms, 60 k-points) on 32 vCPUs, summing to 3.0 h.", "r²SCAN+U relaxation in a fixed cell, 6 runs (spin-polarised, cell with vacuum): from 1.8 min (60 atoms, 6 k-points, 7 steps) to 25 min (80 atoms, 28 k-points, 5 steps) on 16 vCPUs (Intel Xeon), summing to 57 min.", "r²SCAN+U relaxation in a fixed cell, 2 runs (28 k-points, spin-polarised, cell with vacuum): 15 min (100 atoms, 4 steps) and 17 min (120 atoms, 7 steps) on 32 vCPUs (Intel Xeon).", "r²SCAN+U single point with band energies (100 atoms, 60 k-points, bands at 22 k-points, spin-polarised, cell with vacuum): 45 min on 32 vCPUs (Intel Xeon).", "r²SCAN+U single point with band energies (20 atoms, 24 k-points, bands at 1 k-point, spin-polarised): 41 s on 4 vCPUs (Intel Xeon).", "r²SCAN+U single point with band energies (100 atoms, 15 k-points, bands at 22 k-points, spin-polarised, cell with vacuum): 16 min on 16 vCPUs (Intel Xeon).", "HSE06 single point with band energies (20 atoms, 24 k-points, bands at 1 k-point, spin-polarised): 54 s on 16 vCPUs (Intel Xeon).", "HSE06 single point (60 atoms, 8 k-points, spin-polarised, cell with vacuum): 8.8 min on 16 vCPUs (AMD EPYC).", "HSE06 single point (80 atoms, 8 k-points, spin-polarised, cell with vacuum): 19 min on 32 vCPUs (Intel Xeon).", "Together these used 201 vCPU-hours.", "These runs were for 8 cuts of its faces together."]}}